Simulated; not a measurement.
{"material": "amorphous Hf₂Y₂O₇ on InGaAs₂", "family": "amorphous insulators on silicon, germanium and other cubic channels", "design": {"channel": "InGaAs2", "host": "Hf", "guest": "Y", "share": 0.5, "nitrogen": 0}, "what": "one cell of amorphous Hf₂Y₂O₇", "formula": "Hf18Y18O63", "method": "Quenched from the melt with the learned potential PET-MAD, which also gave the vibrations, and relaxed with its cell in r²SCAN (our DFT code). The gap with vibrations is from one snapshot, so its difference from the gap at rest is noisy. A gap is at Γ. It passes over one filled level for every 20 anions, and up to as many empty ones that are spread over fewer than ten atoms. The optical permittivity is from r²SCAN in VASP.", "check_against_measurements": {"summary": "This method failed its check, against internal photoemission from one group on 12 channels and photoemission from seven groups on silicon. Between channels, a change in the insulator's conduction edge over the channel's valence edge was 0.68 eV off (root mean square), where 0.5 was allowed and predicting no change gives 0.70. A change of insulator was 0.69 eV off for electrons, against 0.64, and 0.87 for holes, against 0.92. Without silica, both were about twice as far off as predicting no change. Against internal photoemission, the conduction edges of insulators other than silica lay 0.5 eV too low on silicon, on average, and 0.5 eV too high on germanium. Barriers for holes were 0.7 eV too high on average, and Al₂O₃'s and HfO₂'s on silicon 0.9 to 2.3 eV too high. Nine of the alloy channels weren't compared, SiGe among them. The channel's gap, which the barrier for electrons subtracts, is unchecked, as are the density, the permittivity and the bonds.", "properties": {}}, "caveats": ["By our own rule, a cell is partly crystallised if its cations' strongest Bragg peak is over half a perfect crystal's. Glassy ones have 0.15 to 0.4 of it, and some lie between.", "The hybrid's gaps of these glasses can miss those of real films by about 2 eV either way. Silica's is 9.9 eV against a measured 8.9 (Afanas'ev and Stesmans, 2000)."], "quench_ps": 14.1, "partly_crystallised": false, "density_g_cm3": 7.149, "optical_permittivity_zz": 4.01, "gap_ev": {"r2scan": 4.376, "hse06": 5.448, "dielectric_dependent_pbe0": 6.207, "dielectric_dependent_pbe0_with_vibrations": 6.054}, "cations": {"Hf": {"anions_around": 6.056, "median_bond_angstrom": 2.091}, "Y": {"anions_around": 6.5, "median_bond_angstrom": 2.288}}, "largest_force_left_ev_angstrom": 0.044, "structure_from_learned_potential": {"lattice_angstrom": [[11.054, 0.0, 0.0], [0.0, 11.054, 0.0], [0.0, 0.0, 11.054]], "sites_fractional": [["O", 0.3579, 0.275, 0.5657], ["Hf", 0.255, 0.1934, 0.1694], ["Hf", 0.2832, 0.1578, 0.8865], ["O", 0.04, 0.0342, 0.5295], ["O", 0.845, 0.1757, 0.0069], ["O", 0.9266, 0.078, 0.8057], ["O", 0.2477, 0.0368, 0.2741], ["Hf", 0.7787, 0.4613, 0.7414], ["O", 0.6182, 0.0197, 0.0481], ["O", 0.9376, 0.6786, 0.0822], ["Y", 0.9076, 0.6684, 0.5251], ["O", 0.8186, 0.2066, 0.2508], ["O", 0.9689, 0.0186, 0.2915], ["O", 0.7173, 0.9914, 0.3464], ["O", 0.3955, 0.5568, 0.1215], ["Hf", 0.9618, 0.144, 0.1559], ["O", 0.6744, 0.0471, 0.801], ["O", 0.1797, 0.2903, 0.761], ["Y", 0.6295, 0.1335, 0.2154], ["O", 0.942, 0.961, 0.0767], ["O", 0.6038, 0.327, 0.3564], ["Hf", 0.3913, 0.9613, 0.3791], ["O", 0.7061, 0.7391, 0.5275], ["O", 0.3218, 0.3219, 0.2727], ["Y", 0.4499, 0.8964, 0.0323], ["O", 0.945, 0.8005, 0.3797], ["O", 0.1093, 0.8277, 0.1925], ["O", 0.9239, 0.333, 0.7404], ["Y", 0.1183, 0.9195, 0.3845], ["Y", 0.8004, 0.3724, 0.3708], ["Hf", 0.2711, 0.6584, 0.5371], ["Y", 0.7203, 0.6622, 0.0313], ["O", 0.8057, 0.5125, 0.9153], ["O", 0.2333, 0.793, 0.6559], ["O", 0.2164, 0.2979, 0.0099], ["O", 0.5502, 0.4011, 0.6059], ["O", 0.1484, 0.5349, 0.1633], ["Hf", 0.6075, 0.5821, 0.539], ["O", 0.6999, 0.313, 0.8334], ["O", 0.6493, 0.5968, 0.737], ["O", 0.6165, 0.128, 0.5829], ["Y", 0.7878, 0.1742, 0.6931], ["Hf", 0.0842, 0.4532, 0.6774], ["O", 0.0969, 0.5912, 0.5231], ["Y", 0.9667, 0.686, 0.8503], ["Y", 0.1551, 0.4244, 0.3588], ["Hf", 0.006, 0.9552, 0.7], ["O", 0.2729, 0.7958, 0.3992], ["Y", 0.6306, 0.802, 0.3415], ["Y", 0.2764, 0.6944, 0.2161], ["O", 0.9553, 0.7885, 0.6704], ["Hf", 0.5003, 0.6774, 0.7975], ["O", 0.1248, 0.0978, 0.027], ["O", 0.771, 0.4899, 0.5404], ["Y", 0.4656, 0.4613, 0.2677], ["Y", 0.7907, 0.9759, 0.9426], ["O", 0.3124, 0.5539, 0.3779], ["O", 0.2594, 0.4993, 0.6439], ["O", 0.4129, 0.0977, 0.7712], ["O", 0.8354, 0.2238, 0.4983], ["Y", 0.5576, 0.1734, 0.9078], ["Hf", 0.9695, 0.5118, 0.1451], ["O", 0.579, 0.6011, 0.3628], ["Y", 0.1844, 0.1786, 0.5837], ["O", 0.3, 0.0128, 0.5355], ["Hf", 0.1444, 0.9075, 0.0163], ["O", 0.2913, 0.9611, 0.9071], ["Y", 0.2658, 0.4867, 0.9828], ["Hf", 0.3944, 0.3985, 0.7062], ["O", 0.2805, 0.7843, 0.0424], ["Hf", 0.9221, 0.8282, 0.2009], ["Hf", 0.5178, 0.2364, 0.4908], ["Hf", 0.3211, 0.9409, 0.7119], ["O", 0.4076, 0.3058, 0.8606], ["O", 0.9588, 0.4863, 0.3221], ["O", 0.1672, 0.0546, 0.743], ["O", 0.4599, 0.8601, 0.2341], ["Hf", 0.7691, 0.3494, 0.0167], ["O", 0.0579, 0.8608, 0.8705], ["O", 0.4797, 0.1185, 0.3514], ["Y", 0.0235, 0.2496, 0.892], ["O", 0.3952, 0.5416, 0.8361], ["O", 0.0895, 0.2454, 0.2392], ["O", 0.7731, 0.4782, 0.1524], ["O", 0.0905, 0.3408, 0.5266], ["Hf", 0.8575, 0.06, 0.4342], ["O", 0.5169, 0.8897, 0.4822], ["O", 0.9604, 0.3574, 0.0501], ["O", 0.798, 0.7839, 0.9014], ["O", 0.9276, 0.5593, 0.6988], ["O", 0.5459, 0.7325, 0.9638], ["O", 0.1048, 0.5242, 0.8582], ["O", 0.7454, 0.7853, 0.1825], ["Y", 0.6353, 0.9286, 0.6331], ["O", 0.4806, 0.8529, 0.7493], ["O", 0.3863, 0.1258, 0.0447], ["O", 0.8274, 0.9894, 0.6018], ["O", 0.6144, 0.282, 0.0774], ["O", 0.4477, 0.641, 0.6086]]}, "structure_after_r2scan": {"lattice_angstrom": [[11.382, 0.06, -0.011], [0.06, 11.003, -0.03], [-0.011, -0.03, 10.797]], "sites_fractional": [["O", 0.3599, 0.2773, 0.5722], ["Hf", 0.2524, 0.1926, 0.1723], ["Hf", 0.2836, 0.1636, 0.8838], ["O", 0.0395, 0.038, 0.5304], ["O", 0.8408, 0.1743, 0.0056], ["O", 0.9241, 0.0744, 0.8073], ["O", 0.2486, 0.0298, 0.269], ["Hf", 0.7838, 0.4636, 0.7394], ["O", 0.613, 0.0231, 0.0496], ["O", 0.9377, 0.6759, 0.0799], ["Y", 0.9107, 0.6651, 0.5182], ["O", 0.8211, 0.2027, 0.2553], ["O", 0.9718, 0.0182, 0.2915], ["O", 0.7181, 0.9932, 0.3505], ["O", 0.3865, 0.5498, 0.1224], ["Hf", 0.9625, 0.1462, 0.1559], ["O", 0.6724, 0.0496, 0.8027], ["O", 0.1669, 0.2876, 0.7641], ["Y", 0.6294, 0.137, 0.2209], ["O", 0.9394, 0.9643, 0.0738], ["O", 0.6024, 0.318, 0.3484], ["Hf", 0.39, 0.9565, 0.378], ["O", 0.7065, 0.7418, 0.5256], ["O", 0.3185, 0.3183, 0.2813], ["Y", 0.4498, 0.9009, 0.0326], ["O", 0.9543, 0.7993, 0.3781], ["O", 0.1094, 0.8259, 0.1869], ["O", 0.9196, 0.3317, 0.7444], ["Y", 0.1204, 0.9199, 0.3854], ["Y", 0.7936, 0.3759, 0.3666], ["Hf", 0.2698, 0.6547, 0.54], ["Y", 0.7266, 0.6633, 0.0306], ["O", 0.8132, 0.5131, 0.9162], ["O", 0.2395, 0.7901, 0.6616], ["O", 0.2179, 0.2974, 0.0127], ["O", 0.5512, 0.403, 0.5901], ["O", 0.1435, 0.5333, 0.1649], ["Hf", 0.6091, 0.5863, 0.538], ["O", 0.6974, 0.3182, 0.8295], ["O", 0.6475, 0.5948, 0.7415], ["O", 0.6157, 0.1307, 0.5827], ["Y", 0.7857, 0.1747, 0.695], ["Hf", 0.084, 0.4511, 0.6808], ["O", 0.1007, 0.5913, 0.5211], ["Y", 0.9681, 0.6873, 0.8501], ["Y", 0.1524, 0.4264, 0.3597], ["Hf", 0.0083, 0.9558, 0.7005], ["O", 0.2724, 0.7934, 0.399], ["Y", 0.6309, 0.8053, 0.3372], ["Y", 0.2717, 0.6905, 0.2139], ["O", 0.9624, 0.7883, 0.6641], ["Hf", 0.5037, 0.6796, 0.8043], ["O", 0.123, 0.0977, 0.03], ["O", 0.7682, 0.4942, 0.5388], ["Y", 0.4581, 0.4587, 0.2724], ["Y", 0.7832, 0.9765, 0.9484], ["O", 0.3113, 0.5514, 0.3796], ["O", 0.2552, 0.4969, 0.6498], ["O", 0.4117, 0.0986, 0.7699], ["O", 0.8314, 0.2285, 0.5011], ["Y", 0.5526, 0.1787, 0.9058], ["Hf", 0.9699, 0.508, 0.144], ["O", 0.5788, 0.6006, 0.3585], ["Y", 0.188, 0.1797, 0.5829], ["O", 0.2951, 0.0097, 0.5341], ["Hf", 0.1502, 0.909, 0.0158], ["O", 0.2916, 0.9641, 0.9069], ["Y", 0.2648, 0.4836, 0.978], ["Hf", 0.4033, 0.4158, 0.6983], ["O", 0.2862, 0.7868, 0.0419], ["Hf", 0.927, 0.8292, 0.1976], ["Hf", 0.5148, 0.2357, 0.4907], ["Hf", 0.3228, 0.9403, 0.7135], ["O", 0.4014, 0.3133, 0.8518], ["O", 0.9561, 0.4869, 0.3251], ["O", 0.1667, 0.0542, 0.744], ["O", 0.4631, 0.8585, 0.2332], ["Hf", 0.7699, 0.3473, 0.0147], ["O", 0.0626, 0.8587, 0.8709], ["O", 0.476, 0.1139, 0.3506], ["Y", 0.0201, 0.2376, 0.8891], ["O", 0.3969, 0.5496, 0.8421], ["O", 0.091, 0.243, 0.2442], ["O", 0.7783, 0.476, 0.1551], ["O", 0.0912, 0.339, 0.5276], ["Hf", 0.8586, 0.0646, 0.432], ["O", 0.5149, 0.8883, 0.484], ["O", 0.9601, 0.3474, 0.0542], ["O", 0.8, 0.7854, 0.897], ["O", 0.9296, 0.5578, 0.695], ["O", 0.5526, 0.7339, 0.9725], ["O", 0.1025, 0.5274, 0.8612], ["O", 0.7535, 0.7896, 0.1822], ["Y", 0.6383, 0.9312, 0.6315], ["O", 0.481, 0.8529, 0.7507], ["O", 0.3851, 0.1298, 0.044], ["O", 0.8273, 0.9907, 0.6003], ["O", 0.6183, 0.2847, 0.0746], ["O", 0.4456, 0.6251, 0.6117]]}, "run_times": ["r²SCAN and HSE06 on the channel's crystal in our DFT code (8 atoms): 279 s on 16 vCPUs (AMD EPYC).", "melt, quench and vibrations of the glass with PET-MAD, 6 runs (99 atoms): 831 to 927 s each on 4 vCPUs (Intel Xeon).", "r²SCAN relaxation of the glass in our DFT code, 6 runs (99 atoms): 112 to 301 s each on 16 vCPUs (AMD EPYC, Intel Xeon).", "levels of the glass in our DFT code, once with HSE06 and twice with dielectric-dependent PBE0, 6 runs (99 atoms): 342 to 863 s each on 16 vCPUs (AMD EPYC, Intel Xeon).", "melt and quench of the insulator on the channel with PET-MAD, 10 runs (232 atoms): 540 to 1,072 s each on 16 vCPUs (AMD EPYC, Intel Xeon).", "r²SCAN relaxation of the stack in our DFT code, 10 runs (232 atoms): 358 to 1,232 s each on 16 vCPUs (AMD EPYC, Intel Xeon)."]}